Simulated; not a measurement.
{"formula": "Y2Zn3Sn", "space_group": "Pmm2", "property": "optical response and colour of a metal", "method": {"name": "r²SCAN", "program": "dft", "known_error": "In our tests on 21 metals, its reflectance near 633 nm missed the measured one by 4 percentage points in the median, but by 19 to 28 in copper, TiN and AuAl₂, and in an earlier test by 38 in VN."}, "notes": ["The spectrum is that of independent particles, without local fields or spin–orbit coupling. The free electrons' damping isn't calculated, but taken as 0.1 eV. The transitions between bands are smeared by 0.1 eV, and their lifetimes, which would smooth peaks and dips, are left out.", "A reflectance is a flat surface's at normal incidence, and the colour is that of its mirror reflection in daylight. They and ε are means over polarisations. The film is free-standing and has that mean ε, and the sunlight is AM1.5G. The sphere is far smaller than the wavelength, and a value for a range is a mean over photon energy. The dip is the lowest clear local minimum from 390 to 750 nm, and its place is only rough.", "The lowest plasmon is taken as the first energy at which ε₁ rises through zero with an ε₂ under 2, or under 5 if that zero is sharp. The strongest peak of energy loss can lie far higher. Over 8 eV ε₁ often grazes zero, so the plasmon can be many eV wide, and another zero could have counted. Its energy hasn't been tested against measurement."], "structure": {"cell": {"a": 3.7, "b": 4.453, "c": 7.774}, "sites": [["Y", "1a", 0, 0, 0], ["Y", "1b", 0, 0.5, 0.477], ["Zn", "1c", 0.5, 0, 0.3167], ["Zn", "1c", 0.5, 0, 0.6343], ["Zn", "1d", 0.5, 0.5, 0.1685], ["Sn", "1d", 0.5, 0.5, 0.8222]], "relaxed_in": "r²SCAN", "starting_structure": "a calculated one from the Alexandria database"}, "values": {"unscreened_plasma_energy_of_free_electrons_eV": 4.4, "least_unscreened_plasma_energy_over_polarisations_eV": 3.85, "polarisation_of_plasmon_and_onset": "along a", "lowest_plasmon_eV": 13.68, "interband_onset_eV": null, "reflectance_percent": {"450 nm": 42, "550 nm": 44, "633 nm": 51, "650 nm": 52}, "permittivity_at_633_nm": {"ε1": -2.0, "ε2": 14}, "dip_in_reflectance": {"wavelength_nm": 460, "reflectance_percent": 42}, "interband_ε2": {"0.5 eV": 47, "0.75 eV": 25, "1 eV": 20, "1.25 eV": 20, "1.5 eV": 20, "2 eV": 13, "3 eV": 12, "5 eV": 8.2}, "plasmonic_quality_−ε1/ε2_at_633_nm": 0.14, "colour_CIELAB": {"L*": 73, "a*": 4, "b*": 4, "C*": 5}, "sunlight_absorbed_by_an_opaque_piece_percent": 45, "daylight_through_a_10_nm_film_percent": 35, "width_of_hyperbolic_range_eV": 0.0, "absorption_of_a_small_sphere_in_water_um2_per_um3": {"400 to 700 nm": 18, "700 to 1350 nm": 6.5}, "mean_interband_ε2_from_800_to_2500_nm": 25}, "ground_state": {"method": "r²SCAN", "program": "dft", "energy_above_hull_meV_per_atom": 43, "magnetic_order": "none"}, "notes_on_the_results": {"notes": ["The free electrons' plasma energy is 4.40 eV (5.3 along a, 3.9 along b and 3.8 along c). The plasmon is given for light polarised along a, where the crystal conducts best. With the transitions between bands, the lowest plasmon lies at 13.68 eV, where that polarisation's ε₁ rises through zero and ε₂, with the free electrons' part, is 0.42.", "For light polarised along a, the ε₂ of the transitions between bands is already over 1 at 0.3 eV, the lowest energy that is looked at, so no onset is given. A clear window, in which it stays under 1 just above the plasmon, is looked for only where the plasmon lies under 5 eV.", "At 633 nm, by axis, ε is −3.6 + 13i along a, 0.12 + 15i along b and −2.4 + 14i along c. Depending on the polarisation, it reflects 53% along a, 49% along b and 51% along c, a contrast of 4 points.", "The absorption of a small sphere of it in water has no strong, clear peak between 0.5 and 5 eV, but rises to 63 μm² per μm³ by 5 eV. The sphere's plasmon needs ε₁ near −3.5 and a small ε₂.", "From 1.58 eV to 4.07 eV, ε₁ is negative for one polarisation and positive for another, and that is the widest of several such stretches. But to count as hyperbolic it has to be larger in size than ε₂ in both, and no such range is 0.05 eV wide. Within that stretch it comes nearest at 3.16 eV, where ε is −2.4 + 10i along a, 5.2 + 12i along b and 4.7 + 13i along c.", "The remaining notes are on the crystal's structure and ground state.", "Another structure of this formula, one from Alexandria in space group Fmmm, lies 22 meV per atom below the crystal."]}, "run_times": {"this_property": ["r²SCAN single point with independent-particle optics (6 atoms, 448 k-points, 224-point k-mesh for the optics, 85 bands, k·p interpolation between the k-points): 76 s on 4 vCPUs (Intel Xeon)."]}}